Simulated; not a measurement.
{"step": "SiH3N(C(CH3)(NCH3))(CH3)* → SiH2N(C(CH3)(NCH3))(CH3)* + H*", "face": "Rh(111)", "about": "Part of a network of reactions for the thermal atomic layer deposition of Rh on itself. The slab was cut from the crystal at rev-vdW-DF2's lattice (a = 3.811 Å), and is 6.6 Å thick, with its lowest 50% of atoms held. In rev-vdW-DF2's tests of this slab with Cl, CO and an adatom, a finer k-mesh than the energies' moved an energy of adsorption by up to 0.01 eV (0.6%), a wider cell (where the site was the same) by 0.04 eV (2.1%), and more held layers by 0.06 eV (3.0%), where the percentages are of those energies' mean size. The clean slab has no moment in rev-vdW-DF2, but r²SCAN+rVV10 has a magnetic state that is 3 meV an atom lower, which isn't used.", "method": "Plane-wave PAW DFT in our DFT code. rev-vdW-DF2 made the structures and vibrations, from starts that learned potentials proposed, and r²SCAN+rVV10, optB88-vdW and RPBE are single points on those structures. optB88-vdW is close kin to rev-vdW-DF2, so their agreement shows little, and RPBE has no dispersion, so it binds large fragments too weakly. A star marks what is adsorbed. Each fragment is alone in its cell on a clean face, where a film that grows is crowded and rough. Energies are electronic, with no zero-point energy unless they say so. The slab is Rh64, with its lowest 32 atoms held, in a cell of 1.01 nm² by 27.5 Å, with a dipole correction. Its k-mesh is 2×2 shifted for structures and 3×3 shifted for energies, which are extrapolated from a Gaussian smearing of 0.2 eV. Each energy had a search for lower electronic states. rev-vdW-DF2's also tested for a magnet, and the other methods have spin only where it found one. Wavenumbers are with the slab held still, so by the reduced mass the stretch of a bond to one of its atoms is too low, by up to about half where that atom is much the lighter. Reactants and products are each at their lowest found, and apart, from runs that aren't among those timed here. For a metal complex that any cycle doses, a whole silane, H2, O2, O3 and N2O, that is only among the forms in which it lands from the gas. Free molecules and solids were relaxed in rev-vdW-DF2 too, in cells and meshes of their own, and each method has one cutoff for them and the slab. Atoms count as bonded within 1.22 times the sum of their covalent radii plus 0.1 Å, and hollows of different stacking aren't told apart.", "search": "The learned potential PET-MAD began 18 scans and 40 guesses with the bonds half made, and refined the lowest. Another learned potential climbed from 32 copies of the lowest tops. DFT tried 2 of the lowest paths, and a lower one may exist. Moves between sites and conformers are taken to be faster than the step. One calculator jumped between all these structures, which is the likely cause of any warning on its trajectory's energy.", "known_errors": ["Against 15 barriers of small molecules on Ru, Rh, Ir and NiAl, derived from measurements (three are those of functionals that match molecular beams, one of them RPBE), the mean absolute error was 0.41 eV (46% of the mean size) in rev-vdW-DF2, 0.50 (55%) in r²SCAN+rVV10, 0.35 (39%) in optB88-vdW and 0.16 (18%) in RPBE. On average rev-vdW-DF2 put the 7 from the gas 0.56 eV (77%) too low, the 5 splittings on the surface 0.29 eV (31%) too low and the 3 recombinations 0.28 eV (22%) too high. In rev-vdW-DF2, 29 differences between them of over 0.2 eV (0.87 on average) were 58% off, and 86% had the right sign. So rev-vdW-DF2 missed our pass mark (0.2 eV and 25%, with differences under 50% off and 85% right in sign). RPBE met it. Trends between faces are barely tested. No measured case had a halogen, a precursor or a large ligand, or was on Mo or a silicide.", "A random 162 steps were searched again on PET-MAD alone, about three times as hard and from another seed. In rev-vdW-DF2 its top was over 0.1 eV lower (about 14% of a typical barrier) in 24, and that much higher in 11. Only 10 of the lower ones were converged saddles that lead to the products, and those were at most 0.5 eV lower.", "As a test of the program alone, VASP made r²SCAN+rVV10 single points on the same structures for 1099 steps of smaller fragments without spin. Its barriers differed from our DFT code's by a mean 0.004 eV (0.6% of their mean size), and by at most 0.03."], "outcome": "On the lowest proposed path DFT couldn't converge this step's saddle, so the barrier is only an estimate, which may be too high or too low. The top is no stationary point: DFT relaxed it with its reacting coordinates held where PET-MAD's path was highest, and with springs on any other bond within the adsorbate that was about to part. Its distances from the slab were held too, as a first relaxation slid away from that point or was otherwise unsound. ", "in_rev-vdW-DF2": {"apart": {"H*": "H to 3 Rh"}, "at_the_top": {"bonds_to_the_slab_Å": "none, and the nearest contact is 2.07 Å", "own_bonds_Å": {"C1–N5": 1.45, "N5–C6": 1.29, "C6–C7": 1.5, "C6–N11": 1.38, "N11–C12": 1.43, "C12–H13": 1.14, "N11–Si16": 1.79, "Si16–H17": 1.5, "Si16–H18": 1.49, "Si16–H19": 1.49}, "bader_charge_e": 0.09, "bader_charges_e": {"C1": 0.36, "N5": -1.15, "C6": 1.03, "C7": -0.01, "N11": -1.42, "C12": 0.37, "Si16": 2.75}, "work_function_eV": {"clean": 5.43, "with_it": 5.12}, "largest_move_of_a_slab_atom_Å": 0.03, "wavenumbers_cm-1": "53i 22 23 35 36 45 62 94 112 125 173 210 251 305 334 344 423 525 535 640 668 684 818 880 936 946 957 985 1045 1068 1080 1109 1129 1228 1289 1301 1348 1359 1380 1390 1415 1426 1437 1454 1609 2108 2172 2187 2416 2723 2892 2940 2941 2988 3008 3038 3047", "structure_Å": "C1 0.00 0.00 5.22; H2 0.47 -0.41 4.30; H3 -0.51 -0.82 5.73; H4 0.81 0.35 5.88; N5 -0.95 1.05 4.95; C6 -0.74 1.99 4.09; C7 0.46 2.16 3.21; H8 0.25 1.68 2.22; H9 0.70 3.21 3.01; H10 1.34 1.66 3.62; N11 -1.80 2.87 4.01; C12 -1.81 4.03 3.17; H13 -1.79 3.75 2.06; H14 -2.73 4.60 3.32; H15 -0.94 4.69 3.33; Si16 -3.10 2.33 5.12; H17 -4.13 3.39 4.84; H18 -3.71 1.02 4.76; H19 -2.75 2.43 6.56"}}, "notes": ["SiH3N(C(CH3)(NCH3))(CH3)* has no energy, as it relaxed to SiHN(C(CH3)(NCH3))(CH3)* + 2 H*.", "SiH2N(C(CH3)(NCH3))(CH3)* has no energy, as it relaxed to SiHN(C(CH3)(NCH3))(CH3)* + H*."], "doubts": ["Some of these results are doubtful; see the notes after them."], "notes_on_the_results": {"doubts": ["On PET-MAD the molecule broke as it landed in 103 of 112 tries, so it probably also has a faster way to split than this one."]}, "run_times": ["a search for a fragment's poses with the learned potential PET-MAD (83 atoms): 1,160 s on 16 vCPUs (AMD EPYC).", "a search for a step's saddles with the learned potential PET-MAD (83 atoms): 1,521 s on 16 vCPUs (Intel Xeon).", "rev-vdW-DF2 search for a saddle and its ends in our DFT code, with the learned potential PET-MAD choosing the steps (83 atoms): 947 s on 16 vCPUs (AMD EPYC).", "rev-vdW-DF2 relaxation of a slab in our DFT code (64 atoms): 27 s on 16 vCPUs (AMD EPYC).", "rev-vdW-DF2 single point on a slab in our DFT code, with a search for lower electronic states, 3 runs (64 to 83 atoms): 22 to 319 s each on 16 vCPUs (AMD EPYC).", "r²SCAN+rVV10 single point on a slab in our DFT code, with a search for lower electronic states, 2 runs (64 to 83 atoms): 122 to 349 s each on 16 vCPUs (AMD EPYC, Intel Xeon).", "optB88-vdW single point on a slab in our DFT code, with a search for lower electronic states, 2 runs (64 to 83 atoms): 34 to 56 s each on 16 vCPUs (AMD EPYC).", "RPBE single point on a slab in our DFT code, with a search for lower electronic states, 2 runs (64 to 83 atoms): 29 to 45 s each on 16 vCPUs (AMD EPYC).", "searches for saddles and their ends with a learned potential, and not DFT (83 atoms): 13 s on one shared H100.", "rev-vdW-DF2 relaxation of a held top in our DFT code, with the learned potential PET-MAD choosing the steps (83 atoms): 66 s on 16 vCPUs (AMD EPYC).", "rev-vdW-DF2 force constants of an adsorbate by finite differences in our DFT code, 4 runs (83 atoms): 500 to 2,532 s each on 16 vCPUs (AMD EPYC, Intel Xeon)."]}